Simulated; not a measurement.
{"formula": "GdRu2Al10", "space_group": "Cmcm", "property": "Bader charges", "method": {"name": "r²SCAN, with Bader's analysis of the density", "program": "our DFT code", "known_error": "In our tests on over 100 crystals, our DFT code's and VASP's mean charges of an element differed by 0.01 e in the median, and by about 0.3 e at most, in perchlorates, where our DFT code's match a calculation with all the electrons."}, "notes": ["Sites are numbered by element in the order of the structure's list, and are given only where an element's atoms differ by 0.05 e or more.", "A Bader charge is not an oxidation state: in a salt it's usually smaller, and in an alloy it also counts how the atoms share the space.", "Our own script averages the atoms' charges, and gives any maximum of the density on a bond between two like atoms of a non-metal or metalloid to those atoms.", "Electrons between the atoms, as in an electride, count as an atom's unless the density has a maximum there.", "The remaining notes are on the crystal's structure and ground state.", "r²SCAN can choose the wrong magnetic order in a metal."], "structure": {"cell": {"a": 9.032, "b": 10.213, "c": 9.096}, "sites": [["Gd", "4c", 0, 0.1258, 0.25], ["Ru", "8d", 0.25, 0.25, 0], ["Al", "8e", 0.2263, 0, 0], ["Al", "8f", 0, 0.1587, 0.6004], ["Al", "8f", 0, 0.377, 0.0503], ["Al", "8g", 0.1497, 0.6304, 0.25], ["Al", "8g", 0.2258, 0.3646, 0.25]], "relaxed_in": "r²SCAN", "starting_structure": "a calculated one from the Materials Project"}, "values": {"mean_charges_e": {"Gd": 1.42, "Ru": -5.31, "Al": 0.92}, "charges_of_unlike_sites_e": {"Al1": 1.25, "Al2": 0.84, "Al3": 0.87, "Al4": 0.69, "Al5": 0.96}, "mean_basin_volumes_Å3": {"Gd": 17.8, "Ru": 37.2, "Al": 11.8}}, "ground_state": {"method": "r²SCAN", "program": "our DFT code", "energy_above_hull_meV_per_atom": 0, "magnetic_order": "antiferromagnetic"}, "run_times": {"this_property": ["Our DFT code, r²SCAN single point with Bader charges (52 atoms, 120 k-points, spin-polarised): 11 min on 16 vCPUs (AMD EPYC)."]}}